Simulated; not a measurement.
{"formula": "Ca3Cu3(AsO4)4", "space_group": "P2_1/c", "property": "infrared spectrum", "method": {"name": "r²SCAN, from the harmonic vibrations at Γ and the Born charges, with those charges from Berry phases, and with the electronic permittivity in HSE06", "program": "dft", "known_error": "In our tests of r²SCAN on 200 measured infrared and Raman lines of 41 crystals, half of the frequencies were within 1.6% and nine in ten within 7%, soft ones worst, but no intensity was compared with a measurement; none of those tests was on a magnet."}, "notes": ["In our tests HSE06's electronic permittivity was 5% below the measured one in MnO, and 7 to 25% below PBEsol+U's in four oxides.", "By symmetry, the optical modes are 36Ag + 36Bg, seen in Raman spectra alone; and 41Au + 40Bu, seen in infrared spectra alone.", "Only a few kinds of bond are examined in naming a mode's motion, so it may also stretch others.", "The lines are at their harmonic, transverse frequencies. Stability away from Γ wasn't calculated. Intensities are areas, averaged over directions and for a mole of the formula as it's written. A relative one has the largest as 100, and is null where symmetry forbids the line. Brackets give the direction of the field that is absorbed. Only the main shares of the kinetic energy are given.", "The remaining notes are on the crystal's structure and ground state.", "r²SCAN can choose the wrong magnetic order, or give one to a crystal that really has none."], "caution": "Some of these results are doubtful; see the notes after them.", "structure": {"cell": {"a": 9.106, "b": 5.042, "c": 16.767, "beta": 116.9}, "sites": [["Ca", "2a", 0, 0, 0], ["Ca", "4e", 0.3055, 0.0342, 0.2679], ["Cu", "2d", 0.5, 0, 0.5], ["Cu", "4e", 0.2081, 0.528, 0.3809], ["As", "4e", 0.0398, 0.514, 0.1595], ["As", "4e", 0.4357, 0.5105, 0.5939], ["O", "4e", 0.0353, 0.6535, 0.6438], ["O", "4e", 0.106, 0.1518, 0.5965], ["O", "4e", 0.1452, 0.5884, 0.8501], ["O", "4e", 0.1911, 0.0453, 0.766], ["O", "4e", 0.2529, 0.5685, 0.5043], ["O", "4e", 0.4192, 0.1974, 0.9216], ["O", "4e", 0.4384, 0.6188, 0.6878], ["O", "4e", 0.4994, 0.1906, 0.6009]], "relaxed_in": "r²SCAN", "starting_structure": "a measured one from the Crystallography Open Database"}, "values": {"infrared_active_lines": 81, "strongest_line_cm-1": 792, "its_intensity_km_per_mol": 964, "total_intensity_km_per_mol": 14082, "highest_polar_longitudinal_frequency_cm-1": 936, "lines": [{"frequency_cm-1": 34, "symmetry": "Bu (⊥ b)", "relative_intensity": 7, "raman_active": false, "kinetic_energy": "O 53%, As 19%, Cu 18%"}, {"frequency_cm-1": 44, "symmetry": "Au (∥ b)", "relative_intensity": 6, "raman_active": false, "kinetic_energy": "O 52%, As 23%, Cu 15%"}, {"frequency_cm-1": 61, "symmetry": "Bg", "relative_intensity": null, "raman_active": true, "kinetic_energy": "As 40%, O 37%", "motion": "shifts AsO₄ groups"}, {"frequency_cm-1": 71, "symmetry": "Au (∥ b)", "relative_intensity": 3, "raman_active": false, "kinetic_energy": "Cu 37%, O 31%, As 28%"}, {"frequency_cm-1": 78, "symmetry": "Bu (⊥ b)", "relative_intensity": 8, "raman_active": false, "kinetic_energy": "O 36%, As 32%, Cu 22%"}, {"frequency_cm-1": 78, "symmetry": "Ag", "relative_intensity": null, "raman_active": true, "kinetic_energy": "Cu 46%, As 23%, O 21%"}, {"frequency_cm-1": 83, "symmetry": "Au (∥ b)", "relative_intensity": 4, "raman_active": false, "kinetic_energy": "Cu 39%, As 29%, O 27%"}, {"frequency_cm-1": 85, "symmetry": "Bg", "relative_intensity": null, "raman_active": true, "kinetic_energy": "Cu 48%, O 27%"}, {"frequency_cm-1": 86, "symmetry": "Ag", "relative_intensity": null, "raman_active": true, "kinetic_energy": "O 37%, Ca 24%, As 21%"}, {"frequency_cm-1": 91, "symmetry": "Ag", "relative_intensity": null, "raman_active": true, "kinetic_energy": "O 48%, As 29%, Cu 17%", "motion": "shifts AsO₄ groups"}, {"frequency_cm-1": 92, "symmetry": "Bu (⊥ b)", "relative_intensity": 2, "raman_active": false, "kinetic_energy": "Cu 30%, Ca 29%, O 25%"}, {"frequency_cm-1": 94, "symmetry": "Au (∥ b)", "relative_intensity": 3, "raman_active": false, "kinetic_energy": "O 31%, Ca 26%, As 22%"}, {"frequency_cm-1": 102, "symmetry": "Bu (⊥ b)", "relative_intensity": 11, "raman_active": false, "kinetic_energy": "Cu 41%, Ca 21%, O 20%"}, {"frequency_cm-1": 102, "symmetry": "Bg", "relative_intensity": null, "raman_active": true, "kinetic_energy": "Cu 42%, O 30%, As 27%"}, {"frequency_cm-1": 106, "symmetry": "Au (∥ b)", "relative_intensity": 6, "raman_active": false, "kinetic_energy": "As 38%, O 32%, Ca 20%", "motion": "shifts AsO₄ groups"}, {"frequency_cm-1": 107, "symmetry": "Bu (⊥ b)", "relative_intensity": 1, "raman_active": false, "kinetic_energy": "As 35%, Cu 34%, O 27%", "motion": "shifts AsO₄ groups"}, {"frequency_cm-1": 109, "symmetry": "Au (∥ b)", "relative_intensity": 0, "raman_active": false, "kinetic_energy": "Cu 46%, O 23%, Ca 20%"}, {"frequency_cm-1": 117, "symmetry": "Ag", "relative_intensity": null, "raman_active": true, "kinetic_energy": "O 37%, As 28%, Ca 24%"}, {"frequency_cm-1": 118, "symmetry": "Bg", "relative_intensity": null, "raman_active": true, "kinetic_energy": "O 41%, As 32%, Cu 24%"}, {"frequency_cm-1": 119, "symmetry": "Bg", "relative_intensity": null, "raman_active": true, "kinetic_energy": "Ca 48%, As 26%, O 19%"}, {"frequency_cm-1": 122, "symmetry": "Ag", "relative_intensity": null, "raman_active": true, "kinetic_energy": "As 43%, O 32%, Cu 15%", "motion": "shifts AsO₄ groups"}, {"frequency_cm-1": 124, "symmetry": "Bu (⊥ b)", "relative_intensity": 5, "raman_active": false, "kinetic_energy": "Ca 55%, Cu 34%"}, {"frequency_cm-1": 129, "symmetry": "Au (∥ b)", "relative_intensity": 4, "raman_active": false, "kinetic_energy": "Ca 37%, Cu 28%, O 21%"}, {"frequency_cm-1": 133, "symmetry": "Ag", "relative_intensity": null, "raman_active": true, "kinetic_energy": "O 42%, As 39%, Cu 16%", "motion": "shifts AsO₄ groups"}, {"frequency_cm-1": 135, "symmetry": "Bu (⊥ b)", "relative_intensity": 8, "raman_active": false, "kinetic_energy": "Ca 32%, Cu 31%, O 22%"}, {"frequency_cm-1": 139, "symmetry": "Bg", "relative_intensity": null, "raman_active": true, "kinetic_energy": "O 41%, As 30%, Ca 28%"}, {"frequency_cm-1": 139, "symmetry": "Au (∥ b)", "relative_intensity": 0, "raman_active": false, "kinetic_energy": "Ca 40%, O 37%, Cu 20%"}, {"frequency_cm-1": 140, "symmetry": "Au (∥ b)", "relative_intensity": 15, "raman_active": false, "kinetic_energy": "As 32%, O 32%, Ca 30%"}, {"frequency_cm-1": 143, "symmetry": "Bg", "relative_intensity": null, "raman_active": true, "kinetic_energy": "O 41%, As 26%, Cu 17%"}, {"frequency_cm-1": 145, "symmetry": "Ag", "relative_intensity": null, "raman_active": true, "kinetic_energy": "Ca 36%, As 30%, O 26%"}, {"frequency_cm-1": 150, "symmetry": "Bu (⊥ b)", "relative_intensity": 1, "raman_active": false, "kinetic_energy": "O 68%, Ca 18%", "motion": "turns AsO₄ groups"}, {"frequency_cm-1": 153, "symmetry": "Au (∥ b)", "relative_intensity": 0, "raman_active": false, "kinetic_energy": "Cu 36%, Ca 26%, As 19%"}, {"frequency_cm-1": 153, "symmetry": "Ag", "relative_intensity": null, "raman_active": true, "kinetic_energy": "O 44%, As 33%, Cu 17%"}, {"frequency_cm-1": 154, "symmetry": "Bg", "relative_intensity": null, "raman_active": true, "kinetic_energy": "O 41%, As 35%, Ca 22%", "motion": "shifts AsO₄ groups"}, {"frequency_cm-1": 161, "symmetry": "Bu (⊥ b)", "relative_intensity": 14, "raman_active": false, "kinetic_energy": "O 33%, Ca 31%, Cu 27%"}, {"frequency_cm-1": 167, "symmetry": "Au (∥ b)", "relative_intensity": 1, "raman_active": false, "kinetic_energy": "O 55%, Cu 20%, Ca 17%"}, {"frequency_cm-1": 167, "symmetry": "Ag", "relative_intensity": null, "raman_active": true, "kinetic_energy": "Ca 40%, O 33%, Cu 18%"}, {"frequency_cm-1": 169, "symmetry": "Bg", "relative_intensity": null, "raman_active": true, "kinetic_energy": "O 78%", "motion": "turns AsO₄ groups"}, {"frequency_cm-1": 177, "symmetry": "Bu (⊥ b)", "relative_intensity": 7, "raman_active": false, "kinetic_energy": "O 37%, As 32%, Cu 19%"}, {"frequency_cm-1": 177, "symmetry": "Au (∥ b)", "relative_intensity": 0, "raman_active": false, "kinetic_energy": "Ca 42%, O 27%, Cu 24%"}, {"frequency_cm-1": 181, "symmetry": "Ag", "relative_intensity": null, "raman_active": true, "kinetic_energy": "O 57%, Ca 23%"}, {"frequency_cm-1": 183, "symmetry": "Au (∥ b)", "relative_intensity": 1, "raman_active": false, "kinetic_energy": "O 46%, Ca 35%"}, {"frequency_cm-1": 184, "symmetry": "Ag", "relative_intensity": null, "raman_active": true, "kinetic_energy": "O 69%", "motion": "turns AsO₄ groups"}, {"frequency_cm-1": 184, "symmetry": "Bu (⊥ b)", "relative_intensity": 0, "raman_active": false, "kinetic_energy": "O 44%, Ca 31%, Cu 20%"}, {"frequency_cm-1": 187, "symmetry": "Bu (⊥ b)", "relative_intensity": 5, "raman_active": false, "kinetic_energy": "Ca 51%, O 29%"}, {"frequency_cm-1": 194, "symmetry": "Bg", "relative_intensity": null, "raman_active": true, "kinetic_energy": "O 43%, As 29%, Ca 23%"}, {"frequency_cm-1": 196, "symmetry": "Au (∥ b)", "relative_intensity": 3, "raman_active": false, "kinetic_energy": "O 67%, Cu 16%", "motion": "turns AsO₄ groups"}, {"frequency_cm-1": 199, "symmetry": "Bg", "relative_intensity": null, "raman_active": true, "kinetic_energy": "O 36%, Cu 25%, Ca 22%"}, {"frequency_cm-1": 201, "symmetry": "Ag", "relative_intensity": null, "raman_active": true, "kinetic_energy": "O 61%, Ca 18%"}, {"frequency_cm-1": 209, "symmetry": "Bu (⊥ b)", "relative_intensity": 6, "raman_active": false, "kinetic_energy": "O 52%, Cu 23%, Ca 21%"}, {"frequency_cm-1": 217, "symmetry": "Au (∥ b)", "relative_intensity": 11, "raman_active": false, "kinetic_energy": "O 39%, Ca 37%"}, {"frequency_cm-1": 219, "symmetry": "Bg", "relative_intensity": null, "raman_active": true, "kinetic_energy": "O 42%, As 23%, Ca 19%"}, {"frequency_cm-1": 222, "symmetry": "Bu (⊥ b)", "relative_intensity": 18, "raman_active": false, "kinetic_energy": "Ca 46%, O 28%, Cu 16%"}, {"frequency_cm-1": 227, "symmetry": "Ag", "relative_intensity": null, "raman_active": true, "kinetic_energy": "O 52%, Cu 22%, As 19%"}, {"frequency_cm-1": 228, "symmetry": "Bg", "relative_intensity": null, "raman_active": true, "kinetic_energy": "O 71%, Cu 15%"}, {"frequency_cm-1": 233, "symmetry": "Au (∥ b)", "relative_intensity": 0, "raman_active": false, "kinetic_energy": "O 39%, Cu 36%, Ca 19%"}, {"frequency_cm-1": 239, "symmetry": "Au (∥ b)", "relative_intensity": 13, "raman_active": false, "kinetic_energy": "O 61%, Cu 16%"}, {"frequency_cm-1": 239, "symmetry": "Bu (⊥ b)", "relative_intensity": 16, "raman_active": false, "kinetic_energy": "O 63%, Ca 19%"}, {"frequency_cm-1": 246, "symmetry": "Ag", "relative_intensity": null, "raman_active": true, "kinetic_energy": "O 56%, As 18%, Ca 17%"}, {"frequency_cm-1": 252, "symmetry": "Au (∥ b)", "relative_intensity": 44, "raman_active": false, "kinetic_energy": "O 51%, Cu 28%, Ca 15%"}, {"frequency_cm-1": 252, "symmetry": "Bu (⊥ b)", "relative_intensity": 21, "raman_active": false, "kinetic_energy": "O 69%, Cu 21%", "motion": "turns AsO₄ groups"}, {"frequency_cm-1": 254, "symmetry": "Bg", "relative_intensity": null, "raman_active": true, "kinetic_energy": "O 60%, Ca 31%"}, {"frequency_cm-1": 257, "symmetry": "Ag", "relative_intensity": null, "raman_active": true, "kinetic_energy": "O 56%, Ca 18%"}, {"frequency_cm-1": 259, "symmetry": "Bu (⊥ b)", "relative_intensity": 1, "raman_active": false, "kinetic_energy": "O 49%, Cu 27%"}, {"frequency_cm-1": 262, "symmetry": "Bu (⊥ b)", "relative_intensity": 4, "raman_active": false, "kinetic_energy": "O 52%, Ca 25%, Cu 15%"}, {"frequency_cm-1": 263, "symmetry": "Bg", "relative_intensity": null, "raman_active": true, "kinetic_energy": "O 56%, Ca 31%"}, {"frequency_cm-1": 270, "symmetry": "Bg", "relative_intensity": null, "raman_active": true, "kinetic_energy": "O 63%, Cu 27%"}, {"frequency_cm-1": 270, "symmetry": "Au (∥ b)", "relative_intensity": 1, "raman_active": false, "kinetic_energy": "Cu 40%, O 37%, Ca 19%"}, {"frequency_cm-1": 271, "symmetry": "Bu (⊥ b)", "relative_intensity": 30, "raman_active": false, "kinetic_energy": "O 31%, Cu 27%, Ca 25%"}, {"frequency_cm-1": 271, "symmetry": "Ag", "relative_intensity": null, "raman_active": true, "kinetic_energy": "O 61%, Ca 22%"}, {"frequency_cm-1": 275, "symmetry": "Bu (⊥ b)", "relative_intensity": 19, "raman_active": false, "kinetic_energy": "Cu 37%, O 25%, Ca 23%"}, {"frequency_cm-1": 275, "symmetry": "Au (∥ b)", "relative_intensity": 3, "raman_active": false, "kinetic_energy": "O 55%, Ca 32%"}, {"frequency_cm-1": 281, "symmetry": "Bg", "relative_intensity": null, "raman_active": true, "kinetic_energy": "O 62%, Cu 21%"}, {"frequency_cm-1": 285, "symmetry": "Au (∥ b)", "relative_intensity": 0, "raman_active": false, "kinetic_energy": "O 34%, Cu 28%, Ca 20%"}, {"frequency_cm-1": 287, "symmetry": "Bg", "relative_intensity": null, "raman_active": true, "kinetic_energy": "O 74%, As 23%", "motion": "turns AsO₄ groups"}, {"frequency_cm-1": 291, "symmetry": "Ag", "relative_intensity": null, "raman_active": true, "kinetic_energy": "O 71%"}, {"frequency_cm-1": 293, "symmetry": "Ag", "relative_intensity": null, "raman_active": true, "kinetic_energy": "O 67%"}, {"frequency_cm-1": 302, "symmetry": "Bu (⊥ b)", "relative_intensity": 30, "raman_active": false, "kinetic_energy": "O 56%, Ca 35%"}, {"frequency_cm-1": 303, "symmetry": "Au (∥ b)", "relative_intensity": 0, "raman_active": false, "kinetic_energy": "O 61%, Ca 24%"}, {"frequency_cm-1": 314, "symmetry": "Ag", "relative_intensity": null, "raman_active": true, "kinetic_energy": "O 81%", "motion": "bends AsO₄ groups"}, {"frequency_cm-1": 323, "symmetry": "Ag", "relative_intensity": null, "raman_active": true, "kinetic_energy": "O 83%", "motion": "bends AsO₄ groups"}, {"frequency_cm-1": 323, "symmetry": "Bu (⊥ b)", "relative_intensity": 6, "raman_active": false, "kinetic_energy": "O 65%", "motion": "bends AsO₄ groups"}, {"frequency_cm-1": 323, "symmetry": "Au (∥ b)", "relative_intensity": 0, "raman_active": false, "kinetic_energy": "O 65%, Ca 18%"}, {"frequency_cm-1": 324, "symmetry": "Bg", "relative_intensity": null, "raman_active": true, "kinetic_energy": "O 79%", "motion": "bends AsO₄ groups"}, {"frequency_cm-1": 328, "symmetry": "Au (∥ b)", "relative_intensity": 0, "raman_active": false, "kinetic_energy": "O 59%, Ca 25%"}, {"frequency_cm-1": 341, "symmetry": "Bu (⊥ b)", "relative_intensity": 5, "raman_active": false, "kinetic_energy": "O 62%, As 16%", "motion": "bends AsO₄ groups"}, {"frequency_cm-1": 350, "symmetry": "Au (∥ b)", "relative_intensity": 2, "raman_active": false, "kinetic_energy": "O 48%, Ca 20%, As 17%"}, {"frequency_cm-1": 350, "symmetry": "Bg", "relative_intensity": null, "raman_active": true, "kinetic_energy": "O 87%", "motion": "bends AsO₄ groups"}, {"frequency_cm-1": 350, "symmetry": "Bu (⊥ b)", "relative_intensity": 16, "raman_active": false, "kinetic_energy": "O 60%, As 19%, Ca 16%", "motion": "bends AsO₄ groups"}, {"frequency_cm-1": 381, "symmetry": "Bu (⊥ b)", "relative_intensity": 17, "raman_active": false, "kinetic_energy": "O 72%, As 17%", "motion": "bends AsO₄ groups"}, {"frequency_cm-1": 384, "symmetry": "Ag", "relative_intensity": null, "raman_active": true, "kinetic_energy": "O 77%, As 22%", "motion": "bends AsO₄ groups"}, {"frequency_cm-1": 384, "symmetry": "Bg", "relative_intensity": null, "raman_active": true, "kinetic_energy": "O 81%, As 17%", "motion": "bends AsO₄ groups"}, {"frequency_cm-1": 389, "symmetry": "Ag", "relative_intensity": null, "raman_active": true, "kinetic_energy": "O 78%, As 20%", "motion": "bends AsO₄ groups"}, {"frequency_cm-1": 391, "symmetry": "Au (∥ b)", "relative_intensity": 52, "raman_active": false, "kinetic_energy": "O 74%, As 19%", "motion": "bends AsO₄ groups"}, {"frequency_cm-1": 395, "symmetry": "Au (∥ b)", "relative_intensity": 25, "raman_active": false, "kinetic_energy": "O 64%, As 27%", "motion": "bends AsO₄ groups"}, {"frequency_cm-1": 396, "symmetry": "Bg", "relative_intensity": null, "raman_active": true, "kinetic_energy": "O 82%", "motion": "bends AsO₄ groups"}, {"frequency_cm-1": 397, "symmetry": "Bu (⊥ b)", "relative_intensity": 21, "raman_active": false, "kinetic_energy": "O 80%", "motion": "bends AsO₄ groups"}, {"frequency_cm-1": 403, "symmetry": "Bg", "relative_intensity": null, "raman_active": true, "kinetic_energy": "O 85%", "motion": "bends AsO₄ groups"}, {"frequency_cm-1": 404, "symmetry": "Ag", "relative_intensity": null, "raman_active": true, "kinetic_energy": "O 79%, As 20%", "motion": "bends AsO₄ groups"}, {"frequency_cm-1": 406, "symmetry": "Bu (⊥ b)", "relative_intensity": 21, "raman_active": false, "kinetic_energy": "O 75%, As 17%", "motion": "bends AsO₄ groups"}, {"frequency_cm-1": 407, "symmetry": "Au (∥ b)", "relative_intensity": 4, "raman_active": false, "kinetic_energy": "O 77%, As 18%", "motion": "bends AsO₄ groups"}, {"frequency_cm-1": 416, "symmetry": "Bu (⊥ b)", "relative_intensity": 17, "raman_active": false, "kinetic_energy": "O 76%, As 17%", "motion": "bends AsO₄ groups"}, {"frequency_cm-1": 420, "symmetry": "Bg", "relative_intensity": null, "raman_active": true, "kinetic_energy": "O 80%, As 17%", "motion": "bends AsO₄ groups"}, {"frequency_cm-1": 422, "symmetry": "Ag", "relative_intensity": null, "raman_active": true, "kinetic_energy": "O 87%", "motion": "bends AsO₄ groups"}, {"frequency_cm-1": 429, "symmetry": "Au (∥ b)", "relative_intensity": 5, "raman_active": false, "kinetic_energy": "O 80%", "motion": "bends AsO₄ groups"}, {"frequency_cm-1": 449, "symmetry": "Bg", "relative_intensity": null, "raman_active": true, "kinetic_energy": "O 93%", "motion": "bends AsO₄ groups"}, {"frequency_cm-1": 452, "symmetry": "Ag", "relative_intensity": null, "raman_active": true, "kinetic_energy": "O 92%", "motion": "bends AsO₄ groups"}, {"frequency_cm-1": 478, "symmetry": "Au (∥ b)", "relative_intensity": 0, "raman_active": false, "kinetic_energy": "O 84%", "motion": "bends AsO₄ groups"}, {"frequency_cm-1": 484, "symmetry": "Bu (⊥ b)", "relative_intensity": 14, "raman_active": false, "kinetic_energy": "O 82%", "motion": "bends AsO₄ groups"}, {"frequency_cm-1": 491, "symmetry": "Bu (⊥ b)", "relative_intensity": 44, "raman_active": false, "kinetic_energy": "O 87%", "motion": "bends AsO₄ groups"}, {"frequency_cm-1": 494, "symmetry": "Bg", "relative_intensity": null, "raman_active": true, "kinetic_energy": "O 87%", "motion": "bends AsO₄ groups"}, {"frequency_cm-1": 496, "symmetry": "Au (∥ b)", "relative_intensity": 1, "raman_active": false, "kinetic_energy": "O 86%", "motion": "bends AsO₄ groups"}, {"frequency_cm-1": 508, "symmetry": "Ag", "relative_intensity": null, "raman_active": true, "kinetic_energy": "O 89%", "motion": "bends AsO₄ groups"}, {"frequency_cm-1": 512, "symmetry": "Bu (⊥ b)", "relative_intensity": 55, "raman_active": false, "kinetic_energy": "O 79%", "motion": "bends AsO₄ groups"}, {"frequency_cm-1": 521, "symmetry": "Ag", "relative_intensity": null, "raman_active": true, "kinetic_energy": "O 94%", "motion": "bends AsO₄ groups"}, {"frequency_cm-1": 521, "symmetry": "Bg", "relative_intensity": null, "raman_active": true, "kinetic_energy": "O 94%", "motion": "bends AsO₄ groups"}, {"frequency_cm-1": 523, "symmetry": "Ag", "relative_intensity": null, "raman_active": true, "kinetic_energy": "O 81%", "motion": "bends AsO₄ groups"}, {"frequency_cm-1": 530, "symmetry": "Au (∥ b)", "relative_intensity": 17, "raman_active": false, "kinetic_energy": "O 82%", "motion": "bends AsO₄ groups"}, {"frequency_cm-1": 537, "symmetry": "Bg", "relative_intensity": null, "raman_active": true, "kinetic_energy": "O 83%", "motion": "bends AsO₄ groups"}, {"frequency_cm-1": 555, "symmetry": "Bu (⊥ b)", "relative_intensity": 48, "raman_active": false, "kinetic_energy": "O 86%", "motion": "bends AsO₄ groups"}, {"frequency_cm-1": 567, "symmetry": "Au (∥ b)", "relative_intensity": 18, "raman_active": false, "kinetic_energy": "O 86%", "motion": "bends AsO₄ groups"}, {"frequency_cm-1": 723, "symmetry": "Bg", "relative_intensity": null, "raman_active": true, "kinetic_energy": "O 85%", "motion": "stretches As–O antisymmetrically"}, {"frequency_cm-1": 725, "symmetry": "Ag", "relative_intensity": null, "raman_active": true, "kinetic_energy": "O 85%", "motion": "stretches As–O antisymmetrically"}, {"frequency_cm-1": 727, "symmetry": "Bu (⊥ b)", "relative_intensity": 36, "raman_active": false, "kinetic_energy": "O 85%", "motion": "stretches As–O antisymmetrically"}, {"frequency_cm-1": 731, "symmetry": "Au (∥ b)", "relative_intensity": 80, "raman_active": false, "kinetic_energy": "O 85%", "motion": "stretches As–O antisymmetrically"}, {"frequency_cm-1": 772, "symmetry": "Ag", "relative_intensity": null, "raman_active": true, "kinetic_energy": "O 85%, As 15%", "motion": "stretches As–O antisymmetrically"}, {"frequency_cm-1": 772, "symmetry": "Au (∥ b)", "relative_intensity": 47, "raman_active": false, "kinetic_energy": "O 84%, As 16%", "motion": "stretches As–O antisymmetrically"}, {"frequency_cm-1": 785, "symmetry": "Bu (⊥ b)", "relative_intensity": 67, "raman_active": false, "kinetic_energy": "O 82%, As 18%", "motion": "stretches As–O antisymmetrically"}, {"frequency_cm-1": 787, "symmetry": "Bg", "relative_intensity": null, "raman_active": true, "kinetic_energy": "O 82%, As 18%", "motion": "stretches As–O antisymmetrically"}, {"frequency_cm-1": 789, "symmetry": "Au (∥ b)", "relative_intensity": 71, "raman_active": false, "kinetic_energy": "O 84%, As 16%", "motion": "stretches As–O antisymmetrically"}, {"frequency_cm-1": 791, "symmetry": "Ag", "relative_intensity": null, "raman_active": true, "kinetic_energy": "O 84%, As 16%", "motion": "stretches As–O antisymmetrically"}, {"frequency_cm-1": 792, "symmetry": "Bu (⊥ b)", "relative_intensity": 100, "raman_active": false, "kinetic_energy": "O 86%", "motion": "stretches As–O antisymmetrically"}, {"frequency_cm-1": 799, "symmetry": "Bg", "relative_intensity": null, "raman_active": true, "kinetic_energy": "O 91%", "motion": "stretches As–O"}, {"frequency_cm-1": 801, "symmetry": "Au (∥ b)", "relative_intensity": 26, "raman_active": false, "kinetic_energy": "O 89%", "motion": "stretches As–O"}, {"frequency_cm-1": 805, "symmetry": "Ag", "relative_intensity": null, "raman_active": true, "kinetic_energy": "O 91%", "motion": "stretches As–O"}, {"frequency_cm-1": 806, "symmetry": "Bu (⊥ b)", "relative_intensity": 49, "raman_active": false, "kinetic_energy": "O 91%", "motion": "stretches As–O"}, {"frequency_cm-1": 812, "symmetry": "Bg", "relative_intensity": null, "raman_active": true, "kinetic_energy": "O 92%", "motion": "stretches As–O"}, {"frequency_cm-1": 813, "symmetry": "Bu (⊥ b)", "relative_intensity": 94, "raman_active": false, "kinetic_energy": "O 90%", "motion": "stretches As–O"}, {"frequency_cm-1": 817, "symmetry": "Au (∥ b)", "relative_intensity": 1, "raman_active": false, "kinetic_energy": "O 92%", "motion": "stretches As–O"}, {"frequency_cm-1": 822, "symmetry": "Ag", "relative_intensity": null, "raman_active": true, "kinetic_energy": "O 94%", "motion": "stretches As–O"}, {"frequency_cm-1": 830, "symmetry": "Bg", "relative_intensity": null, "raman_active": true, "kinetic_energy": "O 86%", "motion": "stretches As–O antisymmetrically"}, {"frequency_cm-1": 844, "symmetry": "Ag", "relative_intensity": null, "raman_active": true, "kinetic_energy": "O 87%", "motion": "stretches As–O"}, {"frequency_cm-1": 846, "symmetry": "Au (∥ b)", "relative_intensity": 0, "raman_active": false, "kinetic_energy": "O 91%", "motion": "stretches As–O"}, {"frequency_cm-1": 849, "symmetry": "Bu (⊥ b)", "relative_intensity": 9, "raman_active": false, "kinetic_energy": "O 85%, As 15%", "motion": "stretches As–O antisymmetrically"}, {"frequency_cm-1": 849, "symmetry": "Bg", "relative_intensity": null, "raman_active": true, "kinetic_energy": "O 88%", "motion": "stretches As–O"}, {"frequency_cm-1": 883, "symmetry": "Bu (⊥ b)", "relative_intensity": 32, "raman_active": false, "kinetic_energy": "O 86%", "motion": "stretches As–O"}, {"frequency_cm-1": 884, "symmetry": "Bu (⊥ b)", "relative_intensity": 99, "raman_active": false, "kinetic_energy": "O 85%", "motion": "stretches As–O"}, {"frequency_cm-1": 888, "symmetry": "Au (∥ b)", "relative_intensity": 27, "raman_active": false, "kinetic_energy": "O 84%, As 15%", "motion": "stretches As–O"}, {"frequency_cm-1": 894, "symmetry": "Bg", "relative_intensity": null, "raman_active": true, "kinetic_energy": "O 84%, As 16%", "motion": "stretches As–O antisymmetrically"}, {"frequency_cm-1": 896, "symmetry": "Ag", "relative_intensity": null, "raman_active": true, "kinetic_energy": "O 84%, As 16%", "motion": "stretches As–O antisymmetrically"}, {"frequency_cm-1": 905, "symmetry": "Ag", "relative_intensity": null, "raman_active": true, "kinetic_energy": "O 81%, As 19%", "motion": "stretches As–O antisymmetrically"}, {"frequency_cm-1": 912, "symmetry": "Au (∥ b)", "relative_intensity": 0, "raman_active": false, "kinetic_energy": "O 81%, As 19%", "motion": "stretches As–O antisymmetrically"}, {"frequency_cm-1": 914, "symmetry": "Bg", "relative_intensity": null, "raman_active": true, "kinetic_energy": "O 82%, As 17%", "motion": "stretches As–O antisymmetrically"}]}, "ground_state": {"method": "r²SCAN", "program": "dft", "energy_above_hull_meV_per_atom": 7, "magnetic_order": "ferrimagnetic", "kind_of_order_is_decided_in_this_method": false}, "notes_on_the_results": {"notes": ["The second strongest line, at 884 cm⁻¹, is 99% as strong as the strongest, so a small error could make them change places.", "The Born charges, as means over directions and each element's atoms, are 2.56 for Ca, 2.01 for Cu, 3.55 for As and −1.74 for O. A line's dipole needn't follow from the mean Born charges, since their principal values run from 2.19 to 3.21 for Ca, from 0.92 to 2.58 for Cu and from −2.81 to −0.94 for O.", "The remaining notes are on the crystal's structure and ground state.", "The magnetic order is undecided, since the lowest states are too close to rank with confidence.", "Without a U, the gap in r²SCAN of a compound with moments on an open d shell can be several times too narrow."]}, "run_times": {"this_property": ["r²SCAN finite-difference Γ-point phonons with their ground state (52 atoms, 24 k-points, spin-polarised): 54 min on 16 vCPUs (Intel Xeon).", "r²SCAN single point with Berry-phase polarisation, 79 runs (52 atoms, 48 k-points, spin-polarised): 40 s to 4.5 min each on 16 vCPUs, summing to 3.3 h.", "HSE06 single point (52 atoms, 8 k-points, spin-polarised): 2.4 min on 16 vCPUs (Intel Xeon).", "HSE06 DFPT permittivity and Born charges with their ground state (52 atoms, 8 k-points, further k-points of its own for the field's response, spin-polarised): 38 min on 32 vCPUs (Intel Xeon).", "Together these used 88 vCPU-hours."]}}